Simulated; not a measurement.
{"formula": "Sc3NiSi3", "space_group": "C2/m", "property": "surface energy and work function", "of": {"face": "(0 1 0)", "termination": "Sc3NiSi3, with Sc3NiSi3 at 1.99 Å beneath it as cut"}, "method": {"name": "r²SCAN on a slab", "program": "dft", "known_error": "In our r²SCAN tests, work functions were 0.2 eV too low on average and up to 0.7 (37 faces of 16 crystals), and five elements' mean surface energies within 21% of measurement; compounds' are untested."}, "notes": ["The slab has no spin, so any moment that Ni would take up at the face is left out.", "The surface stress is rough: in our test on one face of a metal, it went from 0.8 to 1.9 N/m with the mesh and the thickness.", "The cut breaks 27.3 Sc–Si (2.73 to 2.93 Å), 8.5 Sc–Sc (3.42 to 3.54 Å), 6.8 Sc–Ni (2.85 to 3.02 Å) and 3.4 Ni–Si (2.29 Å) bonds per nm², for the two new faces together.", "The slab is bare and stoichiometric. A learned potential (PET-OMat) chose its cut and starting positions, from which r²SCAN relaxed it. A reconstruction may have been missed, and no other thickness was tried."], "values": {"surface_energy_J_per_m2": 2.0, "work_function_eV": 4.01, "tensile_surface_stress_averaged_over_directions_N_per_m": 1.2, "outer_atoms_move_out_from_slab_middle_A": {"Sc": -0.05, "Ni": -0.21, "Si": {"least": -0.04, "greatest": 0.15}}}, "structure": {"cell": {"a": 9.789, "b": 3.975, "c": 12.787, "beta": 110.3}, "sites": [["Sc", "4i", 0.0263, 0, 0.3795], ["Sc", "4i", 0.1002, 0, 0.9209], ["Sc", "4i", 0.2431, 0, 0.2266], ["Ni", "4i", 0.2555, 0, 0.5954], ["Si", "4i", 0.3664, 0, 0.4546], ["Si", "4i", 0.382, 0, 0.924], ["Si", "4i", 0.4596, 0, 0.7627]], "relaxed_in": "r²SCAN", "starting_structure": "a calculated one from the Materials Project", "slab": {"atoms": 84, "thickness_A": 11.9, "surface_cell": {"a": 9.79, "b": 12.79, "gamma": 110.3}}}, "ground_state": {"method": "r²SCAN", "program": "dft", "energy_above_hull_meV_per_atom": 0, "magnetic_order": "none"}, "run_times": {"this_property": ["The learned potential PET-OMat, first guess at the structure, which DFT may not use (14 atoms): 13 s on 4 vCPUs (AMD EPYC).", "The learned potential PET-OMat, screening and relaxations of candidate slabs, 3 runs (at most 112 atoms): from 30 s (1 face) to 3.4 min (16 faces) on 16 vCPUs, summing to 4.5 min.", "r²SCAN relaxation in a fixed cell, 3 runs (cell with vacuum): from 16 s (14 atoms, 100 k-points, 5 steps) to 1.9 min (84 atoms, 12 k-points, 5 steps) on 16 vCPUs (AMD EPYC), summing to 3.4 min.", "r²SCAN single point, 6 runs: from 19 s (14 atoms, 196 k-points, cell with vacuum) to 2.3 min (84 atoms, 30 k-points, cell with vacuum) on 16 vCPUs (AMD EPYC), summing to 6.7 min.", "Together these used 3.9 vCPU-hours.", "These runs were for 3 cuts of its faces together."]}}